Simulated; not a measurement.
{"property": "how strain changes a point defect's energies", "host": "rock-salt TiC", "formula": "TiC", "defect": "Ge on a site of Ti", "symbol": "Ge_Ti", "method": "Plane-wave PAW DFT, in a supercell of 128 sites with 6×6×6 k-points, Methfessel–Paxton smearing of 0.2 eV and the defect's own symmetry, at 0 K and without vibrations, dispersion or spin–orbit coupling. It started on that site and was rattled and relaxed, and no other site was searched. PBEsol relaxed the atoms to 0.005 eV/Å without strain, and to 0.01 at each strain of the series. r²SCAN and RPBE each moved the atoms again, without strain. Each method has its own lattice and elastic constants, and its cutoff's middle is 390 eV in PBEsol, 450 eV in r²SCAN and 390 eV in RPBE. Each relaxed cell was searched for lower electronic states of that symmetry. A strained one starts from the unstrained structure and magnetic order, so another form may come lower under strain. Dipoles come from the stress less the perfect supercell's, averaged over the defect's own symmetry.", "known_error": "On about 4×4×4 k-points the main method (PBEsol, or RPBE in Fe, Co and Ni) missed 63 measured volumes of solutes and vacancies in elemental metals by just over 25% of their mean size on average, with every clear sign right, which narrowly fails a mark that was set beforehand. It was worst in iron and for both vacancies that were checked, whose contractions came out about twice the measured ones. No compound was checked. The series' departures from straight lines depend on the k-mesh, and are unsure.", "definitions": "Strain and stress are positive in tension. The conventional cell's a lies along x and its b in the plane of x and y, and tensors are listed as xx, yy, zz, yz, xz and xy. The elastic dipole is minus the formation energy's slope in the strain, with the atoms' chemical potentials fixed. The relaxation volume is that energy's slope in the pressure, where 1 Å³ is 6.24 meV/GPa. It's the crystal's change of volume at a fixed number of sites. An atom's listed neighbours are only its nearest, and may leave out bonds that are over about a tenth longer. Under biaxial strain the crystal is a film on the named plane with a free face, and under uniaxial stress a bar along the named direction with free sides, both by linear elasticity.", "notes": [], "host_crystal": {"space_group": "Fm-3m", "a_b_c_Å": {"PBEsol": [4.293, 4.293, 4.293], "r²SCAN": [4.327, 4.327, 4.327], "RPBE": [4.359, 4.359, 4.359]}, "volume_per_atom_Å3": {"PBEsol": 9.89, "r²SCAN": 10.13, "RPBE": 10.36}, "bulk_modulus_GPa": {"PBEsol": 268, "r²SCAN": 263, "RPBE": 238}, "elastic_constants_in_PBEsol_GPa": {"C11": 556, "C12": 124, "C44": 173}}, "structure_in_PBEsol": {"point_group_within_0.04_Å": "m-3m", "in_words": "One Ge has 6 C at 2.15 Å, and lies on a site of Ti, which in the perfect crystal has 6 neighbours at a mean 2.15 Å.", "nearest_atoms_Å": ["Ge 0.00 0.00 0.00", "C 2.15 0.00 0.00", "C 0.00 0.00 -2.15", "C 0.00 0.00 2.15", "C 0.00 -2.15 0.00", "C 0.00 2.15 0.00", "C -2.15 0.00 0.00"]}, "Bader_charges_and_volumes_in_PBEsol": "Ge +1.53 e and 9.0 Å³; the perfect host's C -1.66 e and 11.8 Å³; the perfect host's Ti +1.66 e and 8.0 Å³", "elastic_dipole_eV": {"PBEsol": [1.4, 1.4, 1.4, 0.0, 0.0, 0.0], "r²SCAN": [0.7, 0.7, 0.7, 0.0, 0.0, 0.0], "RPBE": [1.4, 1.4, 1.4, 0.0, 0.0, 0.0]}, "relaxation_volume_Å3": {"PBEsol": 0.8, "r²SCAN": 0.4, "RPBE": 0.9}, "slopes_of_the_formation_energy": {"meV_per_%_of_biaxial_strain": {"(0 0 1)": {"PBEsol": -21, "r²SCAN": -11, "RPBE": -20}}, "meV_per_%_of_strain_under_uniaxial_stress": {"[1 0 0]": {"PBEsol": -9, "r²SCAN": -4, "RPBE": -8}}}, "agreement_of_the_methods": "Each of the defect's volumes and slopes has 3 methods. Of the 3 that aren't close to zero, they agree on every sign, and their range is a median 49% of the largest size.", "series_in_PBEsol": {"hydrostatic_pressure": {"volume_change_%": [-1.5, 0.0, 1.5], "pressure_GPa": [4.15, 0.0, -3.89], "defect": {"change_in_formation_energy_meV": [20, 0, -21], "mean_distance_from_Ge_to_its_6_nearest_C_Å": [2.139, 2.149, 2.161]}}, "biaxial_strain_on_(0 0 1)": {"strain_%": [-2.0, -1.0, 0.0, 1.0, 2.0], "stress_GPa": [-14.02, -6.61, 0.0, 5.9, 11.16], "volume_change_per_unit_strain": 1.55, "defect": {"change_in_formation_energy_meV": [10, 12, 0, -32, -88], "mean_distance_from_Ge_to_its_6_nearest_C_Å": [2.127, 2.138, 2.149, 2.161, 2.175]}}, "uniaxial_stress_along_[1 0 0]": {"strain_%": [-1.0, 0.0, 1.0], "stress_GPa": [-5.38, 0.0, 4.84], "volume_change_per_unit_strain": 0.64, "defect": {"change_in_formation_energy_meV": [2, 0, -14], "mean_distance_from_Ge_to_its_6_nearest_C_Å": [2.145, 2.149, 2.154]}}}, "run_times": ["PBEsol relaxation, in the DFT code (128 atoms): 34 s on 32 vCPUs (AMD EPYC).", "PBEsol relaxation and search for lower states of the perfect supercell, in the DFT code (128 atoms): 54 s on 32 vCPUs (AMD EPYC).", "PBEsol relaxation and search for lower states, in the DFT code (128 atoms): 296 s on 32 vCPUs (AMD EPYC).", "PBEsol relaxations and searches for lower states under strain of the perfect supercell, in the DFT code, 3 runs (128 atoms): 163 to 793 s each on 32 vCPUs (AMD EPYC).", "PBEsol relaxations and searches for lower states under strain, in the DFT code, 3 runs (128 atoms): 443 to 894 s each on 32 vCPUs (AMD EPYC, Intel Xeon).", "r²SCAN relaxation and search for lower states of the perfect supercell, in the DFT code (128 atoms): 128 s on 32 vCPUs (AMD EPYC).", "r²SCAN relaxation and search for lower states, in the DFT code (128 atoms): 291 s on 32 vCPUs (AMD EPYC).", "RPBE relaxation and search for lower states of the perfect supercell, in the DFT code (128 atoms): 79 s on 32 vCPUs (AMD EPYC).", "RPBE relaxation and search for lower states, in the DFT code (128 atoms): 175 s on 32 vCPUs (AMD EPYC)."]}